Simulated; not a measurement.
{"formula": "Fr2SnPo3", "space_group": "C2/m", "property": "orbital make-up of the electronic states", "method": {"name": "r²SCAN+rVV10, with Löwdin's projections of the states", "program": "our DFT code", "known_error": "In our tests on 61 crystals, our DFT code and VASP agreed within 0.05 eV on a centre and 1 point on a share nine times in ten, but another choice of orbitals often changes a share by 10 to 60% of itself, and typically moves a centre by 0.1 eV, or by 0.3 for an early metal's d and 0.7 for a metal's p."}, "notes": ["Our DFT code projects the states on free atoms' orbitals, made orthogonal by Löwdin's method, and our own script averages over energy, so counts and shares are approximate.", "A shell's centre is the mean energy of the middle 80% of its filled states, over all its element's atoms, and its marks are the means around their 10% and 90% points. Its count includes its share of the bonds, so a formally empty shell has one too.", "Energies are from the valence-band top, and states are counted down to −17 eV. A shell may have gaps between its marks, so its centre is a mean and needn't be a level. Weight in a distant band can pull a mark far out, and the centre too.", "The shares of the highest filled and the lowest empty state are means over any states that are degenerate with them. Those within 0.3 eV can differ, since a flatter band nearby can outweigh that state.", "The rest of the states lies in shells that aren't named, such as most elements' outer s, or in no orbital, as between the atoms. Most metals' empty p shells aren't projected on, so their neighbours' counts and shares take in part of that weight.", "These states are calculated without spin–orbit coupling, which would split Po 6p and Sn 5p, and could mix or swap the make-up of the band edges.", "The remaining notes are on the crystal's structure and ground state.", "Nearly all the compounds of Fr and Po from which the hull is built are copies of like elements' compounds, so a missing competing phase is likelier than usual.", "The ground state's two gaps alone don't show whether spin–orbit coupling has inverted the bands.", "Without spin–orbit coupling, the gap in r²SCAN+rVV10 of a compound of Pb, Bi or Po can be far wider than the real one, as it is in PbTe and Bi₂Te₃.", "With spin–orbit coupling a gap in r²SCAN+rVV10 is usually too narrow, unless the bands are inverted, so it needn't be nearer the real one than the gap without."], "structure": {"cell": {"a": 14.887, "b": 8.039, "c": 11.22, "beta": 118.34}, "sites": [["Fr", "4i", 0.1073, 0, 0.3752], ["Fr", "4i", 0.2971, 0, 0.1505], ["Sn", "4i", 0.3858, 0, 0.8056], ["Po", "4g", 0, 0.235, 0], ["Po", "4i", 0.184, 0, 0.7586], ["Po", "4i", 0.4154, 0, 0.5754]], "relaxed_in": "r²SCAN+rVV10", "starting_structure": "a guess, made by putting other elements into another crystal's structure, with its cell estimated from like compounds, by learned potentials and a fit to DFT's volumes"}, "values": {"filled_shells": {"Sn 5s": {"electrons_per_atom": 1.4, "centre_eV": -7.26, "lower_mark_eV": -11.8, "upper_mark_eV": -6.3}, "Sn 5p": {"electrons_per_atom": 2.3, "centre_eV": -3.45, "lower_mark_eV": -11.6, "upper_mark_eV": -1.6}, "Po 6p": {"electrons_per_atom": 4.6, "centre_eV": -1.33, "lower_mark_eV": -4.0, "upper_mark_eV": -0.3}}, "shares_within_0.3_eV_of_the_valence_band_top_percent": {"Po 6p": 94, "Sn 5p": 1, "the rest": 4}, "shares_within_0.3_eV_of_the_conduction_band_bottom_percent": {"Po 6p": 57, "Sn 5s": 24, "Sn 5p": 7, "the rest": 12}, "shares_of_the_highest_filled_state_percent": {"Po 6p": 96, "Sn 5p": 1, "the rest": 3}, "shares_of_the_lowest_empty_state_percent": {"Po 6p": 52, "Sn 5s": 25, "Sn 5p": 6, "the rest": 17}}, "ground_state": {"method": "r²SCAN+rVV10", "program": "our DFT code", "energy_above_hull_meV_per_atom": 28, "magnetic_order": "none"}, "run_times": {"this_property": ["Our DFT code, r²SCAN+rVV10 single point with density of states (12 atoms, 5×5×5 k-mesh, 8×8×8 k-mesh for the density of states): 2.6 min on 16 vCPUs (Intel Xeon)."]}}